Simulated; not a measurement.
{"formula": "Ba2SrGa2Al3", "space_group": "P6_3/mmc", "property": "plasma frequency and Fermi velocity", "method": {"name": "r²SCAN", "program": "The DFT code and BoltzTraP2 26.3.1", "known_error": "In our tests on 28 metals, its plasma frequencies missed the measured ones by 13% in the median and were mostly too high, most of all in the magnets Fe and FeSn, at 1.7 and 2.6 times the measured."}, "notes": ["BoltzTraP2 interpolated the bands from 12978 irreducible k-points. The sums over the Fermi surface are at 300 K, without spin–orbit coupling. The plasma frequency is Drude's, unscreened. All electrons are taken to have one mean free path λ, which isn't calculated. Correlations that make electrons heavier are left out."], "structure": {"cell": {"a": 5.844, "c": 14.948}, "sites": [["Ba", "4f", "1/3", "2/3", 0.1207], ["Sr", "2a", 0, 0, 0], ["Ga", "4f", "1/3", "2/3", 0.6101], ["Al", "6h", 0.8363, 0.6726, 0.25]], "relaxed_in": "r²SCAN", "starting_structure": "a calculated one, made by putting other elements into a structure from the Materials Project or the Crystallography Open Database and relaxing it with the learned potential PET-OMat"}, "values": {"plasma_frequency_eV": 2.91, "rms_fermi_velocity_1e5_m_per_s": 4.48, "resistivity_times_mean_free_path_1e-16_ohm_m2": 27.1, "lowest_plasma_frequency_eV": 2.84, "highest_plasma_frequency_eV": 2.95, "resistivity_times_mean_free_path_along_best_axis_1e-16_ohm_m2": 26.8, "resistivity_times_mean_free_path_along_worst_axis_1e-16_ohm_m2": 27.3}, "ground_state": {"method": "r²SCAN", "program": "dft", "energy_above_hull_meV_per_atom": 45, "magnetic_order": "none"}, "notes_on_the_results": {"notes": ["The plasma frequency is 2.95 eV in the ab plane and 2.84 along c, with a root mean square of 2.91. On their own k-mesh, these sums have 0.45 states per eV and atom at the Fermi level.", "The resistivity times λ is 27.3 × 10⁻¹⁶ Ω m² in the ab plane and 26.8 along c, with a harmonic mean of 27.1.", "The remaining notes are on the crystal's structure and ground state.", "Another structure of this formula, one from our own calculations in space group P6_3mc, lies 41 meV per atom below the crystal."]}, "run_times": {"this_property": ["r²SCAN single point with band energies, 23 runs (16 atoms, 147 k-points): from 6 s (bands at 30 k-points) to 2.0 min (bands at 1,854 k-points) on 16 vCPUs (AMD EPYC), summing to 23 min.", "BoltzTraP2, band interpolation and Boltzmann transport, 6 runs (16 atoms, 7 bands): from 3 s (30 irreducible k-points) to 29 s (1,840 irreducible k-points) on 4 vCPUs (AMD EPYC), summing to 48 s.", "BoltzTraP2, band interpolation and Boltzmann transport, 2 runs (16 atoms, 7 bands): 2.5 min (4,719 irreducible k-points) and 18 min (12,978 irreducible k-points) on 32 vCPUs (AMD EPYC).", "Together these used 17 vCPU-hours."]}}